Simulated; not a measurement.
{"formula": "Ni2CuAl3", "space_group": "P4/mmm", "property": "electric field gradients and quadrupole couplings", "method": {"name": "r²SCAN", "program": "our DFT code", "known_error": "In our tests on 74 crystals, 83 quadrupole couplings of various elements lay typically 10% from the measured ones, and within 25% four times in five, though small ones can be far off."}, "notes": ["The gradients are for atoms at rest. Vzz is the tensor's principal value of largest size. A coupling is the size of eQVzz/h, for the isotope's tabulated quadrupole moment Q (Stone, IAEA, INDC(NDS)-0833, 2021). A site's number counts its element's sites in the structure's order.", "The gradient at Ni is less sure than the known error says. In our repeats of gradients over 0.3 × 10²¹ V/m² that passed our other checks, our DFT code's and VASP's sizes differed by over a quarter at 17 of 48 sites of Ni and 12 of 44 of Ir, against 4% of all others."], "caution": "Some of these results are doubtful; see the notes after them.", "structure": {"cell": {"a": 2.896, "c": 8.65}, "sites": [["Ni", "2g", 0, 0, 0.3361], ["Cu", "1a", 0, 0, 0], ["Al", "1d", 0.5, 0.5, 0.5], ["Al", "2h", 0.5, 0.5, 0.1766]], "relaxed_in": "r²SCAN", "starting_structure": "a calculated one from the Alexandria database"}, "values": {"sites": {"Ni": {"Vzz_1e21_V_per_m2": 0.56, "asymmetry": 0.0, "isotope": "61Ni", "quadrupole_coupling_size_MHz": 2.2, "highest_NQR_line_MHz": 1.1}, "Cu": {"Vzz_1e21_V_per_m2": -0.67, "asymmetry": 0.0, "Vzz_axis": "along c", "isotope": "63Cu", "quadrupole_coupling_size_MHz": 3.57, "highest_NQR_line_MHz": 1.79}, "Al1": {"Vzz_1e21_V_per_m2": 0.2, "asymmetry": 0.0, "isotope": "27Al", "quadrupole_coupling_size_MHz": 0.719, "highest_NQR_line_MHz": 0.216}, "Al2": {"Vzz_1e21_V_per_m2": 0.07, "asymmetry": 0.0, "isotope": "27Al", "quadrupole_coupling_size_MHz": 0.232, "highest_NQR_line_MHz": 0.07}}}, "ground_state": {"method": "r²SCAN", "program": "our DFT code", "energy_above_hull_meV_per_atom": 13, "magnetic_order": "none"}, "notes_on_the_results": {"notes": ["At Cu, a coarser mesh of k-points changes the gradient by 8%.", "By Löwdin's projections, Cu's d orbitals hold 9.71 electrons, and dxy + dx²−y² − (dxz + dyz)/2 − dz² is 0.00, with z along the axis of Vzz. These counts move charge from anions to cations, so they compare only between sites with like neighbours, and to about 0.03 electron. A positive imbalance makes Vzz more positive, but uneven p orbitals, which aren't counted, often outweigh it.", "At Ni, Al1 and Al2, a coarser mesh of k-points may change the gradient by up to a quarter, or by 0.04 × 10²¹ V/m² where it is small."]}, "run_times": {"this_property": ["Our DFT code, r²SCAN single point with electric field gradients (6 atoms, 5,400 k-points): 14 s on 16 vCPUs (AMD EPYC).", "Our DFT code, r²SCAN single point with electric field gradients (6 atoms, 2,420 k-points): 10 s on 4 vCPUs (AMD EPYC).", "Our DFT code, r²SCAN single point (6 atoms, 1,152 k-points): 15 s on 4 vCPUs (AMD EPYC).", "Together these used 5.4 vCPU-minutes."]}}